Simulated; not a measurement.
{"step": "Ir(MeCp)(chd)* → Ir(cyclo[C(CH2)CHCHCHCH])(chd)* + H*", "covered_by": "H*, 10 in the cell, or 5.5 a nm²", "abbreviations": {"MeCp": "methylcyclopentadienyl, C6H7", "chd": "1,3-cyclohexadiene, C6H8"}, "face": "Ir(211)", "about": "Part of a network of reactions for the thermal atomic layer deposition of Ir on itself. The slab was cut from the crystal at rev-vdW-DF2's lattice (a = 3.859 Å), and is 8.5 Å thick, with its lowest 50% of atoms held. It has (111) terraces three atoms wide, between (100) steps. In rev-vdW-DF2's tests of this slab with Cl, CO and an adatom, a finer k-mesh than the energies' moved an energy of adsorption by up to 0.008 eV (0.4%), a wider cell (where the site was the same) by 0.009 eV (0.5%), and more held layers by 0.02 eV (1.2%), where the percentages are of those energies' mean size.", "method": "Plane-wave PAW DFT in our DFT code. rev-vdW-DF2 made the structures and vibrations, from starts that learned potentials proposed, and r²SCAN+rVV10, optB88-vdW and RPBE are single points on those structures. optB88-vdW is close kin to rev-vdW-DF2, so their agreement shows little. RPBE has no dispersion, so it binds large fragments too weakly, to the slab and to each other. A star marks what is adsorbed. Energies are electronic, with no zero-point energy unless they say so. PET-MAD ran with D3 dispersion. The slab is Ir120, with its lowest 60 atoms held, in a cell of 1.82 nm² by 27.5 Å, with a dipole correction. Its k-mesh is 2×2 shifted for structures and 2×2 shifted for energies, which are extrapolated from a Gaussian smearing of 0.2 eV. Each energy had a search for lower electronic states. rev-vdW-DF2's also tested for a magnet, and the other methods have spin only where it found one. In a bond or a structure the slab's atoms are marked (s) and the layer's (l), and z is from the slab's highest atom under the layer alone. Atoms count as bonded within 1.22 times the sum of their covalent radii plus 0.1 Å, and hollows of different stacking aren't told apart. Wavenumbers are with the slab held still, so by the reduced mass the stretch of a bond to one of its atoms is too low, by up to about half where that atom is much the lighter. The layer is held still too, so the stretch of a heavy atom's bond to one of its light atoms can be several times too low. The layer's copies are spectators, and whatever the equation names is added to them. Every structure has that same count, which stay whole on the slab but are arranged anew, and its energy is taken against the layer alone, as its own search arranged it, which needn't be the lowest way. What is added can squeeze the spectators into the rest of a small cell, which can cost more than on a wide face at this coverage. Only a metal atom that is added, bare or in a complex, may bond to spectators, and not if one of its ligands is their like. Any other bond to one counts as another species, and so as another step. Whether such a layer would form, or last at a process's temperature, isn't tested here. Each reactant and product is at its lowest found, in a cell of its own with the whole layer. But Ir(MeCp)(chd)* was sought by landing the free molecule, so a lower form may lie behind a barrier. A path may pass through such a form, and the values still count from the given one.", "the_layer_alone_in_rev-vdW-DF2": {"copies_by_their_bonds": {"H to 2 Ir": 10}}, "search": "The learned potential PET-MAD began 18 scans and 40 guesses with the bonds half made, tried tops in 64 further arrangements of the spectators, and refined the lowest. DFT tried 3 of its lowest paths, and a lower one may exist. Moves between sites, of the spectators too, are taken to be faster than the step.", "known_errors": ["Against 15 barriers of small molecules on Ru, Rh, Ir and NiAl, derived from measurements (three are those of functionals that match molecular beams, one of them RPBE), the mean absolute error was 0.41 eV (46% of the mean size) in rev-vdW-DF2, 0.50 (55%) in r²SCAN+rVV10, 0.35 (39%) in optB88-vdW and 0.16 (18%) in RPBE. On average rev-vdW-DF2 put the 7 from the gas 0.56 eV (77%) too low, the 5 splittings on the surface 0.29 eV (31%) too low and the 3 recombinations 0.28 eV (22%) too high. In rev-vdW-DF2, 29 differences between them of over 0.2 eV (0.87 on average) were 58% off, and 86% had the right sign. So rev-vdW-DF2 missed our pass mark (0.2 eV and 25%, with differences under 50% off and 85% right in sign). RPBE met it. Trends between faces are barely tested. No measured case had a halogen, a precursor or a large ligand, or was on Mo or a silicide.", "In all 26 whole reactions that were checked against tabulated enthalpies (of metal halides, carbonyls and RuO₄), all four methods put the way from the gaseous precursor to the film too far uphill, by a mean 1.6 to 1.9 eV a molecule (47% to 57% of the mean size). Their spread doesn't show this error, and how it's shared among the steps is unknown.", "That check is of clean faces. Among spectators only two values were checked, water's binding among O on Ru and CO's barrier to burning among O on Rh (with 0.44 of a layer, against the measured 0.5), and the mean absolute error was 0.18 eV (20% of the mean size) in rev-vdW-DF2, 0.33 (37%) in r²SCAN+rVV10, 0.18 (21%) in optB88-vdW and 0.27 (30%) in RPBE. These are too few for a pass.", "A lower arrangement may exist. A fragment that is no step's reactant has seldom had such a start.", "Of 161 random states and tops on covered faces, a search twice as long from another seed found one lower by over 0.1 eV for 29 (18%), by 1.12 eV at most, and only a higher one for 25. It found one for 1 of the 2 that had none.", "In 14 random cases with no spin in the narrower cells, VASP's r²SCAN+rVV10 gave the saddles' heights over their two ends within 0.008 eV of this program's on average (1.0% of their mean size), and 0.04 eV at worst."], "outcome": "The top is a saddle that was converged on DFT's forces, with a negative curvature along its mode. DFT relaxations from its two sides gave the structures before and after it. Those could stop at 0.05 eV/Å, so either may be a shelf and no true minimum.", "top_above_the_reactants_eV": {"covered": {"rev-vdW-DF2": 0.58, "r²SCAN+rVV10": 0.47, "optB88-vdW": 0.73, "RPBE": 0.76, "range": "0.29 eV, 46% of their mean size (0.26 eV without RPBE)"}, "clean": {"rev-vdW-DF2": 1.42, "r²SCAN+rVV10": 1.45, "optB88-vdW": 1.57, "RPBE": 1.5}}, "top_above_the_free_molecule_eV": {"covered": {"rev-vdW-DF2": -2.98, "r²SCAN+rVV10": -3.72, "optB88-vdW": -2.69, "RPBE": 0.36, "range": "4.08 eV, 167% of their mean size (1.03 eV without RPBE)", "signs": "differ, but only by RPBE's"}, "clean": {"rev-vdW-DF2": -3.49, "r²SCAN+rVV10": -4.14, "optB88-vdW": -3.21, "RPBE": -0.45}}, "rise_of_the_top_from_the_clean_face_eV": {"rev-vdW-DF2": 0.5, "r²SCAN+rVV10": 0.42, "optB88-vdW": 0.52, "RPBE": 0.81, "range": "0.39 eV, 69% of their mean size (0.10 eV without RPBE)", "signs": "agree"}, "entrance": "PET-MAD pressed the molecule through the layer onto the slab and lifted it off in several ways, and DFT relaxed only the highest point of the lowest one or two, with the height of its centre held and springs that keep its bonds from stretching far, which can raise it. A point whose layer then moved by over 0.8 Å is passed over, so the easiest way in may be lower. It lay 2.9 Å from the slab, and at -1.09 eV against the free molecule in rev-vdW-DF2. So no clear barrier over the gas was seen, but the potential may hide one further in. The layer moved by up to 0.6 Å in that relaxation, so a point further in may lie higher.", "rates": {"about": "By transition-state theory, at kT/h over the highest in free energy of the top and the two sides, with no tunnelling, diffusion or count of equivalent paths. Where two fragments meet, a constant is per site, and is to be multiplied by both coverages. The adsorbate's atoms vibrate harmonically on a rigid slab, with imaginary modes and those under 50 cm⁻¹ raised to that, which understates the entropy of what is loosely bound. They leave out the layer's own vibrations and the entropy of its arrangements. The products apart have no energy here, so no rise to them is counted.", "°C": [200, 300, 400], "forward": {"rev-vdW-DF2_zero_point_change_to_the_top_eV": -0.17, "rev-vdW-DF2_prefactor_over_the_top_at_300_°C_per_s": "8.5e+12", "log10_rate_constant_per_s": {"rev-vdW-DF2": [8.5, 9.4, 10.0], "r²SCAN+rVV10": [9.6, 10.3, 10.7], "optB88-vdW": [6.9, 8.0, 8.8], "RPBE": [6.6, 7.7, 8.6], "range": [3.0, 2.6, 2.1], "range_without_RPBE": [2.7, 2.3, 1.9]}}, "from_the_gas": {"about": "Of an ideal gas that is trapped at every collision, and then either leaves or takes this step, on 15 sites a nm². It assumes a free way to where the path begins, which may be a ready hole in the layer, so the real chance may be orders of magnitude lower.", "collisions_per_site_and_s_at_10_Pa": [4300.0, 3900.0, 3600.0], "log10_chance_per_collision_if_the_way_in_is_free": {"rev-vdW-DF2": [0.0, 0.0, 0.0], "r²SCAN+rVV10": [0.0, 0.0, 0.0], "optB88-vdW": [0.0, 0.0, 0.0], "RPBE": [-9.9, -9.4, -9.0], "range": [9.9, 9.4, 9.0], "range_without_RPBE": [0.0, 0.0, 0.0]}}}, "in_rev-vdW-DF2": {"apart": {"Ir(MeCp)(chd)*": "Ir to 5 Ir; C to 1 Ir (×6)", "H*": "H to 2 Ir"}, "along_the_path": {"before": {"eV_against_the_top_on_the_structures_mesh": -0.27, "parting_C2–H3_Å": 1.13, "bonded": "Ir to 5 Ir; C to 1 Ir (×7)"}, "top": {"eV_against_the_top_on_the_structures_mesh": 0.0, "parting_C2–H3_Å": 1.46, "bonded": "Ir to 5 Ir; C to 1 Ir (×8); H to 1 Ir"}, "after": {"eV_against_the_top_on_the_structures_mesh": -0.86, "parting_C2–H3_Å": 2.52, "bonded": "Ir to 5 Ir; C to 1 Ir (×8); H to 2 Ir"}}, "at_the_top": {"bonds_to_the_slab_Å": {"Ir1–Ir(s)": [2.6, 2.6, 2.62, 2.79, 2.81], "C2–Ir(s)": [2.36], "H3–Ir(s)": [1.64], "C6–Ir(s)": [2.22], "C9–Ir(s)": [2.13], "C11–Ir(s)": [2.24], "C13–Ir(s)": [2.18], "C15–Ir(s)": [2.17], "C17–Ir(s)": [2.33], "C27–Ir(s)": [2.17]}, "own_bonds_Å": {"C2–C6": 1.49, "Ir1–C7": 2.23, "C6–C7": 1.53, "C7–C9": 1.53, "C9–C11": 1.52, "C6–C13": 1.45, "C11–C13": 1.48, "C15–C17": 1.43, "Ir1–C19": 2.12, "C17–C19": 1.47, "C19–C21": 1.54, "C21–C24": 1.54, "C15–C27": 1.5, "C24–C27": 1.52}, "bader_charge_e": -0.22, "bader_charges_e": {"Ir1": 0.2, "C2": -0.08, "C6": -0.06, "C7": -0.12, "C9": -0.09, "C11": -0.08, "C13": -0.09, "C15": -0.09, "C17": -0.09, "C19": -0.12, "C21": 0.05, "C24": 0.05, "C27": -0.08}, "work_function_eV": {"the_layer_alone": 5.71, "with_it": 4.48}, "wavenumbers_cm-1": "743i 69 97 103 128 136 138 147 160 194 216 244 282 329 338 364 400 406 430 475 520 536 539 576 596 601 659 704 757 780 784 815 819 832 833 837 859 902 909 914 923 954 970 984 987 1013 1034 1058 1070 1076 1119 1127 1148 1165 1168 1190 1205 1206 1256 1265 1273 1296 1328 1334 1338 1396 1398 1424 1439 2052 2865 2881 2920 2936 2943 2953 2963 2983 3000 3014 3025 3039 3059 3070", "to_the_nearest_spectators_Å": ["H3–H(l) 2.11", "C27–H(l) 2.68", "C11–H(l) 2.84"], "structure_Å": "Ir1 0.00 0.00 0.76; C2 3.31 1.39 2.19; H3 4.07 2.53 1.67; H4 2.34 1.85 2.41; H5 4.00 1.53 3.05; C6 3.20 -0.05 1.82; C7 1.85 -0.76 1.77; H8 1.48 -0.76 2.82; C9 2.26 -2.18 1.38; H10 1.54 -2.97 1.64; C11 3.69 -2.40 1.84; H12 3.87 -3.18 2.59; C13 4.23 -1.04 2.08; H14 5.12 -0.86 2.67; C15 -3.21 0.16 2.02; H16 -4.19 0.60 2.22; C17 -2.04 0.90 2.35; H18 -2.12 1.97 2.58; C19 -0.80 0.19 2.71; H20 -0.08 0.86 3.21; C21 -0.97 -1.14 3.47; H22 -0.17 -1.84 3.18; H23 -0.81 -0.95 4.55; C24 -2.34 -1.80 3.26; H25 -2.24 -2.90 3.26; H26 -3.00 -1.55 4.12; C27 -3.06 -1.33 2.01; H28 -4.03 -1.83 1.92; Ir(s) -0.36 1.37 -1.43; Ir(s) 0.16 -1.35 -1.45; Ir(s) 2.03 0.48 -0.80; Ir(s) -2.57 0.90 0.08; Ir(s) -2.07 -1.75 0.12; Ir(s) 3.86 2.25 0.06; Ir(s) 4.43 -0.42 0.00; Ir(s) 2.57 -2.23 -0.73; Ir(s) 4.92 -3.11 0.10; H(l) 5.63 2.59 0.24; H(l) -1.27 -3.07 1.05; H(l) 5.56 -4.42 1.16"}}, "notes": ["The two faces' tops are bound in unlike ways, so their difference includes a change of path."], "doubts": ["Some of these results are doubtful; see the notes after them."], "notes_on_the_results": {"doubts": ["Ir(MeCp)(chd)* has a ring that lies on the surface, and holds its Ir by only one carbon, so it's well on the way to splitting.", "Ir(MeCp)(chd)* on the clean face has a ring that lies on the slab, and holds its Ir by only one carbon, so it's well on the way to splitting.", "In rev-vdW-DF2 1 of 4 starts of Ir(MeCp)(chd)* on the clean face didn't stay as they were. The lowest of those became Ir(chd)* + (MeCp)*, 0.50 eV above the given state, which may be short-lived."]}, "run_times": ["a search for a fragment's layers with the learned potential PET-MAD (163 atoms): 3,599 s on 16 vCPUs (AMD EPYC).", "anneals by molecular dynamics, and relaxations with a learned potential, and not DFT (130 atoms): 64 s on one shared H100.", "relaxations with a learned potential, and not DFT (130 atoms): 1 s on one shared H100.", "rev-vdW-DF2 relaxation of a slab in our DFT code, 4 runs (130 atoms): 131 to 173 s each on 16 vCPUs (AMD EPYC).", "rev-vdW-DF2 single point on a slab in our DFT code, with a search for lower electronic states, 4 runs (130 to 158 atoms): 123 to 710 s each on 16 vCPUs (AMD EPYC, Intel Xeon).", "a search for a fragment's poses with the learned potential PET-MAD (148 atoms): 3,500 s on 16 vCPUs (Intel Xeon).", "a search for a step's saddles with the learned potential PET-MAD, 2 runs (148 to 158 atoms): 1,125 to 2,003 s each on 16 vCPUs (AMD EPYC).", "a search for a fragment's poses among spectators with the learned potential PET-MAD (158 atoms): 1,722 s on 16 vCPUs (AMD EPYC).", "rev-vdW-DF2 search for a saddle and its ends in our DFT code, with the learned potential PET-MAD choosing the steps (158 atoms): 9,925 s on 16 vCPUs (Intel Xeon).", "r²SCAN+rVV10 single point on a slab in our DFT code, with a search for lower electronic states, 2 runs (130 to 158 atoms): 235 to 740 s each on 16 vCPUs (AMD EPYC, Intel Xeon).", "optB88-vdW single point on a slab in our DFT code, with a search for lower electronic states, 2 runs (130 to 158 atoms): 80 to 142 s each on 16 vCPUs (AMD EPYC).", "RPBE single point on a slab in our DFT code, with a search for lower electronic states, 2 runs (130 to 158 atoms): 65 to 77 s each on 16 vCPUs (AMD EPYC).", "rev-vdW-DF2 force constants of an adsorbate by finite differences in our DFT code, 5 runs (158 atoms): 1,390 to 3,110 s each on 16 vCPUs (AMD EPYC, Intel Xeon)."]}